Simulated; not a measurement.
{"title": "On bare monoclinic ZrO₂(-111), one Zr atom takes 1 acac", "sort": "removal by an acid", "process": "A model of a step in thermal atomic layer etching. Materials and reagents are varied systematically, so this pair needn't be a known or workable etch.", "surface": "bare monoclinic ZrO₂(-111). The reacting atom is one of the top Zr atoms, chosen for its low coordination. It starts with 6 O as neighbours.", "notation": "Each energy is that of its equation's right side less the left, so it's negative where energy is released. What isn't in square brackets is a gas. acac is acetylacetonate.", "series": [{"series": "On oxides, a metal atom takes 1 acac", "what_changes": "the surface", "here": "bare monoclinic ZrO₂(-111)"}, {"series": "On bare monoclinic ZrO₂(-111), one Zr atom takes 1 of an anionic ligand", "what_changes": "the ligand", "here": "acac"}, {"series": "On bare monoclinic ZrO₂(-111), one Zr atom takes one acac after another", "what_changes": "their number", "here": 1}], "method": {"slab": "The slab was cut from the bulk crystal, with 3 trilayers, of which the lowest is held. Its back is bare and relaxed. For this record DFT relaxed all but the 36 held atoms of the slab's 108 (Zr₃₆O₇₂), in a periodic cell of 11.97 by 12.18 Å at 114° (1.33 nm²) that is 27.5 Å high.", "dft": "Plane-wave PAW DFT in our DFT code, with a cutoff of 570 eV (around which the plane waves fade out), the Γ point alone, Gaussian smearing of 0.02 eV and a dipole correction. Each gas is one molecule in a box, at the same cutoff. Structures were converged on r²SCAN+rVV10's own forces, to 0.03 eV/Å unless a doubt says otherwise, by our optimiser, in which a learned potential only chooses the next point. Each energy is then a single point with a search for lower electronic states, magnetic ones included. The values in HSE06-D3(BJ), rev-vdW-DF2, RPBE and ωB97M-V are such single points on r²SCAN+rVV10's structures, and not those methods' own minima or saddles. RPBE has no dispersion term, so can put a state that dispersion binds, as it does a large adsorbed molecule, far too high.", "search": "Each changed surface was searched with the potential PET-MAD-S 1.6, learned from r²SCAN without spin, with D3(BJ) added, in 432 relaxations from random starts, short hot dynamics, ligands placed anew, hops of anions and hops of protons. Only forms in which every ligand is whole and bonded to the reacting atom, and no other metal atom has moved by over 1.6 Å, were counted. Those counts include a deeper search, from new starts and with more moves of anions, for the surface with 1 acac on its Zr atom and 1 H on its O atoms. Molecules' shapes and spins were searched with the learned potential OrbMol-v2. DFT relaxed the lowest one or few of each, and its own lowest is given. A lower form may exist."}, "known_errors": ["This sort missed our check against whether acetylacetone etches oxide powders continuously, a little or not at all, which tests only an order. Over 9 cases, the energy of an atom's whole removal from one flat face in r²SCAN+rVV10 put 7 of 20 like pairs (35%) in the measured order, where the mark was 75% and chance gives 50%. So these energies alone don't tell which oxides an acid etches. No other acid was tested. Split afterwards, 4 of 6 pairs of one valence were right, but only 3 of the other 14. The likely reason is that these energies lack the entropy of the gas that is used up, and so favour a metal that takes more ligands.", "A search with twice the effort and another seed led DFT to a form of one of the changed surfaces over 0.1 eV lower in 11 of 46 repeated cases (by up to 1.33 eV). Those repeats were made without any deeper search. On halides, slabs with 1.5 to 2.1 times the atoms changed 12 cases' energies by 0.076 eV on average (2.1% of their mean size), and by at most 0.22. VASP, on the same structures and where it found the same total moments, changed 26 cases' energies by 0.035 eV on average (1.3% of their mean size), and by at most 0.18. A finer k-mesh changed 24 cases' energies by 0.007 eV on average (0.2% of their mean size), and by at most 0.08.", "With two or more ligands on the atom, one search alone can miss a far lower form. ", "Molecules and crystals passed our check of the changes between like cases, against measured or tabulated enthalpies, which include the vibrations that these energies lack. r²SCAN+rVV10's mean errors, with their shares of the enthalpies' mean size, were 0.17 eV (5%) for 19 sublimations of halides, 0.10 eV (9%) for 13 gaseous dimers and adducts, 0.31 eV (33%) for 9 gas reactions that each exchange two to four F for Cl (half of it from InF₃ alone) and 0.33 eV (35%) for 4 reactions that form gaseous acetylacetonates. In the first two groups its values mostly lie above the enthalpies. On r²SCAN+rVV10's structures the four shares were 4, 8, 50 and 52% in HSE06-D3(BJ); 11, 10, 39 and 46% in rev-vdW-DF2; 43, 42, 41 and 53% in RPBE; 4, 5, 35 and 24% in ωB97M-V.", "Energies are electronic ones, extrapolated to no smearing, with no zero-point, thermal or entropy terms and no spin–orbit coupling. They hold for this slab and coverage, and the slab's size wasn't varied for this case.", "These are differences between minima. No barrier was calculated, nor any decomposition of the ligands, and each gas is the one written molecule, though some would condense or form larger ones."], "values": [{"quantity": "energy to take up the last ligand from its acid", "definition": "[the starting surface] + Hacac → [the surface with 1 acac on its Zr atom and 1 H on its O atoms]", "eV": {"r²SCAN+rVV10": -2.66, "HSE06-D3(BJ)": -2.64, "rev-vdW-DF2": -2.25, "RPBE": -0.78, "ωB97M-V": -2.87}, "agreement": "The 4 methods with dispersion agree on the sign, and span 0.62 eV, or 23% of r²SCAN+rVV10's value. RPBE, without dispersion, has the same sign as r²SCAN+rVV10."}], "states": {"about": "All of these are r²SCAN+rVV10's, unless a key names another method. An atom's number is its place in the cell, and a bonded neighbour is any atom within about 1.3 times the sum of the covalent radii. A slab's gap and edges are those of the whole thin slab at its k-points, surface states and underside included, so they aren't the material's own. The dipole is the whole cell's, and is positive where its positive end is on top. Numbers differ from state to state. Positions are those of the reacting atom, its ligands and their bonded neighbours, or of the atoms around a vacancy, with the vacuum along +z.", "each": [{"state": "the starting surface", "formula": "Zr₃₆O₇₂", "bonded_neighbours_Å": {"Zr99": "O106 1.98, O75 2.00, O96 2.13, O78 2.26, O105 2.27, O102 2.28"}, "bonds_that_tie_it_to_the_surface_Å": {"Zr99": [1.98, 2.0, 2.13, 2.26, 2.27, 2.28]}, "bader_charges_e": {"Zr99": 2.65}, "gap_eV": {"r²SCAN+rVV10": 4.17, "HSE06-D3(BJ)": 5.26}, "band_edges_from_the_vacuum_eV": {"r²SCAN+rVV10": {"highest_filled": -6.88, "lowest_empty": -2.71}, "HSE06-D3(BJ)": {"highest_filled": -7.57, "lowest_empty": -2.31}}, "dipole_e_Å": 0.0, "positions_Å": "O75 -0.26 2.79 12.31; O78 -3.07 3.64 12.66; O96 0.11 5.24 13.88; Zr99 -1.19 3.55 13.91; O102 -2.42 1.66 14.27; O105 -2.34 5.45 14.36; O106 0.34 2.67 14.81"}, {"state": "the surface with 1 acac on its Zr atom and 1 H on its O atoms", "formula": "Zr₃₆C₅H₈O₇₄", "other_starts_relaxed_by_dft_lie_higher_by_eV": [0.12, 0.14, 0.46], "bonded_neighbours_Å": {"Zr99": "O75 2.15, O96 2.16, O78 2.18, O109 2.19, O106 2.20, O105 2.21, O102 2.23", "H123": "O106 0.96"}, "bonds_that_tie_it_to_the_surface_Å": {"Zr99": [2.15, 2.16, 2.18, 2.2, 2.21, 2.23]}, "ligands'_bonds_to_metal_atoms_Å": ["acac: O109–Zr99 2.19, O115–Zr89 2.19, O115–Zr99 2.82"], "rise_from_its_starting_place_Å": 0.15, "bader_charges_e": {"Zr99": 2.74, "O109": -1.27, "O115": -1.29, "sum over the ligands": -0.73}, "gap_eV": {"r²SCAN+rVV10": 3.55, "HSE06-D3(BJ)": 4.39}, "band_edges_from_the_vacuum_eV": {"r²SCAN+rVV10": {"highest_filled": -5.83, "lowest_empty": -2.28}, "HSE06-D3(BJ)": {"highest_filled": -6.29, "lowest_empty": -1.91}}, "dipole_e_Å": 0.66, "positions_Å": "O75 -0.24 2.75 12.42; O78 -3.01 3.65 12.69; Zr89 -4.26 2.10 13.46; O96 0.10 5.22 13.88; Zr99 -1.32 3.60 14.06; O102 -2.23 1.56 14.16; O105 -2.35 5.53 14.31; O106 0.52 2.67 14.85; O109 -1.31 3.82 16.24; C110 -1.99 4.35 17.18; C111 -1.18 5.02 18.25; C112 -3.38 4.33 17.30; C113 -4.25 3.73 16.39; C114 -5.72 3.67 16.66; O115 -3.83 3.24 15.28; H116 -1.79 5.41 19.06; H117 -0.62 5.85 17.79; H118 -0.44 4.32 18.64; H119 -3.82 4.77 18.18; H120 -6.19 4.46 16.05; H121 -5.96 3.86 17.70; H122 -6.11 2.69 16.36; H123 0.64 2.69 15.80"}, {"state": "Hacac", "formula": "C₅H₈O₂", "bonded_neighbours_Å": {"H1": "O8 1.03"}, "bader_charges_e": {"H1": 0.65, "O8": -1.2}}]}, "run_times": ["r²SCAN+rVV10 relaxation in our DFT code, with the learned potential PET-MAD choosing the steps, 5 runs (108 to 123 atoms): 32 to 85 s each on 16 vCPUs (AMD EPYC).", "r²SCAN+rVV10 single point in our DFT code, with a search for lower electronic states, 5 runs (108 to 123 atoms): 66 to 110 s each on 16 vCPUs (AMD EPYC).", "search for low forms with the learned potential PET-MAD and D3(BJ), 3 runs (111 to 123 atoms): 1,889 to 3,249 s each on 16 vCPUs (AMD EPYC, Intel Xeon).", "search for low forms with the learned potential PET-MAD and D3(BJ), 2 runs (108 to 111 atoms): 1,792 to 2,085 s each on 32 vCPUs (AMD EPYC, Intel Xeon).", "rev-vdW-DF2 single point in our DFT code, with a search for lower electronic states, 2 runs (108 to 123 atoms): 32 to 44 s each on 16 vCPUs (AMD EPYC).", "RPBE single point in our DFT code, with a search for lower electronic states, 2 runs (108 to 123 atoms): 24 to 32 s each on 16 vCPUs (AMD EPYC).", "HSE06-D3(BJ) single point in our DFT code, with a search for lower electronic states, 2 runs (108 to 123 atoms): 20 s each on one H200.", "ωB97M-V single point in our DFT code, with a search for lower electronic states (108 atoms): 36 s on one H200.", "ωB97M-V single point in our DFT code, with a search for lower electronic states (123 atoms): 44 s on one H100.", "search for a molecule's low forms with the learned potential OrbMol-v2 (15 atoms): 105 s on 8 vCPUs (AMD EPYC).", "r²SCAN+rVV10 relaxation of a molecule in our DFT code, with the learned potential OrbMol-v2 choosing the steps (15 atoms): 28 s on 16 vCPUs (AMD EPYC).", "r²SCAN+rVV10 single point of a molecule in our DFT code, with a search for lower electronic states (15 atoms): 48 s on 8 vCPUs (AMD EPYC).", "rev-vdW-DF2 single point of a molecule in our DFT code, with a search for lower electronic states (15 atoms): 30 s on 8 vCPUs (AMD EPYC).", "RPBE single point of a molecule in our DFT code, with a search for lower electronic states (15 atoms): 18 s on 8 vCPUs (AMD EPYC).", "HSE06-D3(BJ) single point of a molecule in our DFT code, with a search for lower electronic states (15 atoms): 13 s on one H200.", "ωB97M-V single point of a molecule in our DFT code, with a search for lower electronic states (15 atoms): 21 s on one H200."]}